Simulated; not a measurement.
{"material": "amorphous SiO₂/largely crystalline HfO₂ with an oxide layer of 75% V and 25% Ge", "family": "dipole layers between amorphous silica and largely crystalline hafnia", "design": {"dopant": "Ge", "codopant": "V", "share": 75}, "added_cations_1e14_per_cm2": {"Ge": 1.81, "V": 5.44}, "method": "Learned potentials made this structure. NEP89 quenched the two films, and PET-MAD relaxed them, and then, with every mass set to 25 u, melted the middle of the stack at 5000 K, held it at 3200 K for 4.5 ps, cooled it to 1400 K in 9 ps and then to 100 K, and relaxed it. r²SCAN at 500 eV (PAW, Γ point, dipole correction) then relaxed it for up to 12 steps, towards 0.12 eV/Å. Atoms tagged 0 stayed where the potentials put them, and those tagged 2 moved as one body. The undoped stacks' and crystalline oxides' values were calculated beforehand in the DFT code, with the same PAW files. A threshold shift is the vacuum step of a blank, which is the same stack with a layer of HfO₂, less this stack's.", "check_against_measurements": "This method missed its check: for six elements, differences between mean shifts were 0.32 V off, where 0.25 was allowed and predicting no change gives 0.44. That supports a large change's direction, and not its size. The other quantities are unchecked. No measured shift was compared for Ge. No measured shift was compared for V.", "limits": "There is no silicon channel, gate metal or fixed charge, and the layer was put at the interface by hand. The potentials have no explicit long-range electrostatics. PET-MAD's energies favour large dipoles more than r²SCAN's do, so it probably exaggerates differences between layers. The slab's free faces can set its gap. The melt's height is fixed by an assumed volume for each oxide, which the added thickness mostly repeats.", "note": "This is one small glass. Its step scatters from glass to glass by 0.6 to 1.2 V, depending on the layer, so only the mean of many is a prediction. A state's shares are as the DFT code divides it among the atoms, and another division would give other shares.", "zero_of_the_shifts": "The blank only adds HfO₂ to HfO₂, which should shift nothing, yet its vacuum step lies 0.26 ± 0.05 V from that of the stack with no layer, for an unknown cause. So the zero of these shifts is unsure by about that much, and those from the blank were mostly more negative than the measured ones.", "threshold_shift_of_all_cells_V": {"mean": -0.283, "standard_error": 0.065, "cells": 126, "mean_from_the_stack_with_no_layer": -0.012}, "r2SCAN": {"vacuum_step_hafnia_less_silica_eV": -0.633, "slab_gap_eV": 1.603, "highest_filled_state_shares": {"O": 0.93, "Si": 0.0, "Hf": 0.06, "V": 0.0, "Ge": 0.0}, "lowest_empty_state_shares": {"O": 0.26, "Si": 0.01, "Hf": 0.0, "V": 0.73, "Ge": 0.0}, "threshold_shift_V": -0.251, "largest_force_left_eV_per_angstrom": 0.082, "dopants": {"Ge": {"effective_coordination_number": 4.27, "oxygen_bond_angstrom": 1.791, "share_of_its_oxygens_on_Si": 0.0, "share_of_its_oxygens_on_Hf": 0.67}, "V": {"effective_coordination_number": 3.92, "oxygen_bond_angstrom": 1.727, "share_of_its_oxygens_on_Si": 0.09, "share_of_its_oxygens_on_Hf": 0.65}}, "Si_O_Si_bridges": 47, "oxygens_on_one_Si": 2, "O_O_bonds": 0}, "structure_from_the_learned_potentials": {"cell_angstrom": [10.5, 10.5, 30.0], "elements": "O Si O O O O Si O O O Si O O Si O O Si Si Si O O Si O O O Si Si O Si O O O Si O O Si Si O O Si O Si O Si O O O O Si Si O O Si O O Si O O Si O O O O O O O Si O O O Si O O O Hf O O O O O Hf O O Hf O O Hf O O O Hf O O O Hf O O O Hf O Hf O O O O O O O O O O O Hf O O Hf Hf Hf O O Hf O O Hf Hf Hf Hf Hf Hf Hf O O O Hf Hf Hf O O O O O O Hf O O O O O O V O V O O O V O O Ge V Ge O V O O O O V O O O", "tags": "010010001011001101110100101100110100100110001000000100100001011101101111112212221112112212212112212111222112122222112122222121222111111121111212111111111111111111111111111", "positions_angstrom": [[7.891, 5.193, 6.511], [9.401, 1.573, 10.738], [6.822, 0.282, 8.241], [1.609, 0.13, 8.192], [1.917, 1.505, 10.457], [0.536, 1.276, 6.07], [8.693, 3.921, 7.176], [8.406, 7.182, 8.213], [3.376, 8.954, 12.042], [0.491, 7.145, 8.105], [8.28, 5.061, 10.048], [7.913, 1.782, 10.075], [2.058, 3.404, 5.562], [9.74, 7.282, 9.151], [9.478, 6.151, 10.293], [7.068, 8.921, 10.114], [4.563, 2.6, 8.45], [2.222, 7.891, 11.63], [3.235, 5.034, 11.534], [6.787, 5.623, 9.739], [5.439, 8.671, 7.944], [9.89, 9.105, 11.48], [3.94, 5.146, 5.423], [1.858, 6.798, 5.832], [2.854, 5.202, 9.959], [4.308, 0.776, 6.121], [5.747, 6.19, 10.841], [0.768, 8.472, 12.099], [6.03, 9.64, 9.095], [7.02, 7.79, 6.038], [5.934, 9.652, 12.359], [3.929, 1.034, 12.095], [7.302, 1.797, 8.507], [9.883, 8.688, 9.913], [4.41, 7.724, 5.677], [0.564, 7.515, 6.509], [7.024, 8.614, 11.721], [9.622, 7.086, 5.881], [4.414, 2.258, 5.373], [3.2, 2.162, 11.189], [9.74, 0.211, 11.537], [1.221, 1.483, 8.994], [6.127, 2.892, 8.548], [3.434, 6.524, 6.159], [4.872, 5.08, 11.661], [3.928, 3.719, 7.495], [5.436, 10.142, 5.764], [4.317, 1.161, 7.713], [8.194, 6.815, 6.632], [3.628, 3.622, 5.906], [8.135, 2.38, 7.223], [2.562, 6.367, 12.26], [0.884, 2.815, 6.491], [3.536, 6.479, 7.768], [10.167, 1.548, 9.32], [1.424, 10.497, 6.57], [8.848, 4.271, 8.736], [2.868, 0.084, 5.833], [5.616, 8.594, 6.328], [6.828, 2.38, 12.98], [0.703, 9.109, 6.251], [6.497, 7.096, 11.941], [2.811, 3.53, 12.021], [4.815, 10.162, 10.056], [10.112, 3.799, 6.402], [4.112, 2.652, 9.971], [3.276, 6.649, 9.327], [1.507, 2.741, 8.007], [4.685, 7.081, 10.021], [8.548, 8.615, 12.268], [4.508, 10.061, 11.664], [2.24, 7.721, 9.998], [4.079, 6.19, 15.888], [10.245, 8.466, 17.614], [10.001, 0.606, 23.098], [8.253, 9.99, 22.811], [9.694, 8.698, 20.311], [6.501, 9.668, 24.623], [8.252, 7.266, 22.619], [8.248, 2.016, 22.612], [9.904, 10.192, 18.823], [10.23, 5.587, 17.865], [6.348, 0.83, 20.977], [4.75, 8.52, 24.2], [9.953, 1.237, 20.719], [2.9, 3.346, 21.018], [1.249, 8.522, 24.204], [1.249, 4.743, 22.814], [3.242, 6.106, 20.927], [4.75, 9.991, 22.808], [8.25, 3.267, 24.198], [6.451, 6.619, 16.112], [8.251, 4.741, 22.811], [4.589, 9.541, 19.445], [8.152, 7.435, 20.541], [3.001, 1.975, 24.567], [3.005, 7.226, 24.576], [6.384, 6.141, 20.981], [6.5, 5.855, 23.102], [3.133, 0.857, 21.068], [1.339, 8.324, 20.64], [1.21, 10.164, 19.722], [4.748, 4.742, 22.812], [6.497, 7.227, 24.571], [6.499, 1.975, 24.565], [9.839, 5.989, 20.902], [2.038, 2.688, 16.13], [4.746, 7.267, 22.616], [1.816, 10.382, 15.341], [4.748, 2.016, 22.611], [9.996, 1.974, 24.57], [1.25, 9.992, 22.811], [3.0, 0.606, 23.096], [1.247, 7.269, 22.621], [0.005, 0.911, 17.331], [8.0, 1.958, 20.457], [8.252, 8.519, 24.202], [5.001, 7.786, 16.973], [2.999, 9.668, 24.624], [1.246, 2.019, 22.614], [4.749, 3.267, 24.197], [10.002, 9.666, 24.627], [9.997, 7.224, 24.58], [2.605, 4.748, 19.643], [10.0, 5.857, 23.105], [1.509, 1.817, 20.403], [1.248, 3.269, 24.2], [6.502, 0.604, 23.096], [2.999, 5.857, 23.104], [3.934, 2.68, 17.402], [3.24, 8.883, 17.332], [5.364, 1.437, 18.688], [0.005, 1.743, 14.512], [2.44, 4.806, 15.708], [4.748, 7.701, 20.552], [6.446, 4.868, 19.296], [6.499, 4.415, 24.625], [6.276, 9.371, 17.585], [8.075, 6.135, 19.032], [7.965, 4.383, 11.499], [8.436, 3.67, 19.328], [9.999, 4.414, 24.627], [4.629, 2.245, 20.521], [2.998, 4.415, 24.627], [4.212, 3.82, 15.576], [6.163, 4.279, 17.186], [3.104, 8.672, 21.153], [1.613, 7.025, 19.046], [1.022, 4.206, 14.056], [3.411, 9.942, 16.007], [4.134, 0.919, 16.418], [7.361, 3.856, 13.096], [6.658, 8.715, 20.288], [10.002, 2.693, 11.821], [8.871, 3.855, 14.068], [6.026, 10.238, 19.037], [5.068, 6.733, 18.727], [0.681, 3.914, 19.792], [9.693, 4.913, 19.462], [5.647, 5.137, 15.785], [0.991, 1.308, 15.974], [4.514, 3.934, 19.138], [0.64, 7.017, 17.564], [1.395, 6.636, 16.095], [4.538, 9.016, 15.196], [8.037, 0.46, 19.062], [2.641, 2.095, 18.76], [10.345, 3.136, 13.546], [2.608, 4.629, 17.611], [6.33, 4.768, 14.17], [6.414, 3.363, 20.668]]}, "structure_after_r2SCAN": {"cell_angstrom": [10.5, 10.5, 30.0], "elements": "O Si O O O O Si O O O Si O O Si O O Si Si Si O O Si O O O Si Si O Si O O O Si O O Si Si O O Si O Si O Si O O O O Si Si O O Si O O Si O O Si O O O O O O O Si O O O Si O O O Hf O O O O O Hf O O Hf O O Hf O O O Hf O O O Hf O O O Hf O Hf O O O O O O O O O O O Hf O O Hf Hf Hf O O Hf O O Hf Hf Hf Hf Hf Hf Hf O O O Hf Hf Hf O O O O O O Hf O O O O O O V O V O O O V O O Ge V Ge O V O O O O V O O O", "tags": "010010001011001101110100101100110100100110001000000100100001011101101111112212221112112212212112212111222112122222112122222121222111111121111212111111111111111111111111111", "positions_angstrom": [[7.891, 5.193, 6.511], [9.376, 1.504, 10.68], [6.822, 0.282, 8.241], [1.609, 0.13, 8.192], [1.9, 1.524, 10.46], [0.536, 1.276, 6.07], [8.693, 3.921, 7.176], [8.406, 7.182, 8.213], [3.347, 8.969, 12.01], [0.491, 7.145, 8.105], [8.268, 5.062, 10.04], [7.899, 1.757, 10.05], [2.058, 3.404, 5.562], [9.74, 7.282, 9.151], [9.475, 6.146, 10.288], [7.06, 8.921, 10.123], [4.563, 2.6, 8.45], [2.21, 7.884, 11.622], [3.224, 5.036, 11.508], [6.787, 5.649, 9.72], [5.439, 8.671, 7.944], [9.871, 9.07, 11.49], [3.94, 5.146, 5.423], [1.858, 6.798, 5.832], [2.832, 5.204, 9.936], [4.308, 0.776, 6.121], [5.737, 6.195, 10.822], [0.75, 8.444, 12.095], [6.03, 9.64, 9.095], [7.02, 7.79, 6.038], [5.909, 9.642, 12.359], [3.925, 1.036, 12.086], [7.302, 1.797, 8.507], [9.869, 8.681, 9.915], [4.41, 7.724, 5.677], [0.564, 7.515, 6.509], [7.002, 8.607, 11.73], [9.622, 7.086, 5.881], [4.414, 2.258, 5.373], [3.194, 2.167, 11.19], [9.72, 0.174, 11.514], [1.221, 1.483, 8.994], [6.127, 2.892, 8.548], [3.434, 6.524, 6.159], [4.859, 5.071, 11.605], [3.928, 3.719, 7.495], [5.436, 10.142, 5.764], [4.317, 1.161, 7.713], [8.194, 6.815, 6.632], [3.628, 3.622, 5.906], [8.135, 2.38, 7.223], [2.552, 6.365, 12.234], [0.884, 2.815, 6.491], [3.536, 6.479, 7.768], [10.155, 1.489, 9.274], [1.424, 10.497, 6.57], [8.848, 4.271, 8.736], [2.868, 0.084, 5.833], [5.616, 8.594, 6.328], [7.057, 2.058, 12.711], [0.703, 9.109, 6.251], [6.472, 7.092, 11.936], [2.82, 3.538, 12.013], [4.811, 10.164, 10.048], [10.112, 3.799, 6.402], [4.105, 2.646, 9.967], [3.261, 6.654, 9.323], [1.507, 2.741, 8.007], [4.669, 7.09, 10.012], [8.527, 8.595, 12.276], [4.495, 10.061, 11.654], [2.225, 7.726, 9.987], [3.828, 5.669, 15.649], [9.857, 7.9, 17.302], [9.629, 0.002, 22.818], [7.882, 9.386, 22.531], [9.31, 8.126, 20.01], [6.13, 9.064, 24.343], [7.88, 6.662, 22.339], [7.877, 1.413, 22.332], [9.541, 9.598, 18.508], [9.885, 5.005, 17.582], [5.983, 0.21, 20.684], [4.379, 7.917, 23.92], [9.584, 0.652, 20.459], [2.549, 2.74, 20.749], [0.878, 7.918, 23.924], [0.878, 4.14, 22.534], [2.897, 5.511, 20.648], [4.378, 9.387, 22.528], [7.878, 2.664, 23.918], [6.164, 6.133, 15.87], [7.88, 4.138, 22.532], [4.227, 8.926, 19.11], [7.794, 6.846, 20.271], [2.63, 1.371, 24.287], [2.634, 6.623, 24.296], [6.02, 5.553, 20.703], [6.129, 5.251, 22.822], [2.762, 0.254, 20.784], [0.961, 7.784, 20.396], [0.826, 9.599, 19.437], [4.377, 4.139, 22.532], [6.126, 6.623, 24.291], [6.128, 1.372, 24.285], [9.483, 5.399, 20.629], [1.8, 2.135, 15.875], [4.375, 6.664, 22.336], [1.48, 9.884, 15.018], [4.377, 1.413, 22.332], [9.625, 1.37, 24.29], [0.878, 9.388, 22.531], [2.628, 0.002, 22.816], [0.876, 6.666, 22.341], [-0.309, 0.378, 17.064], [7.649, 1.355, 20.181], [7.88, 7.916, 23.922], [4.696, 7.268, 16.74], [2.628, 9.064, 24.344], [0.875, 1.415, 22.334], [4.377, 2.664, 23.917], [9.63, 9.063, 24.347], [9.626, 6.621, 24.3], [2.255, 4.144, 19.4], [9.628, 5.254, 22.825], [1.132, 1.22, 20.129], [0.877, 2.666, 23.92], [6.131, 0.001, 22.816], [2.628, 5.254, 22.824], [3.589, 2.048, 17.147], [2.897, 8.332, 17.004], [5.021, 0.83, 18.418], [-0.303, 1.404, 14.328], [2.238, 4.343, 15.529], [4.377, 7.106, 20.273], [6.108, 4.255, 19.073], [6.128, 3.812, 24.345], [5.999, 8.81, 17.315], [7.728, 5.538, 18.772], [7.934, 4.332, 11.451], [8.084, 3.078, 19.087], [9.628, 3.811, 24.348], [4.264, 1.631, 20.252], [2.627, 3.812, 24.347], [4.007, 3.294, 15.452], [6.021, 3.785, 16.96], [2.741, 8.079, 20.866], [1.218, 6.501, 18.791], [0.904, 3.849, 13.907], [3.076, 9.367, 15.67], [3.831, 0.313, 16.12], [7.322, 3.593, 12.959], [6.298, 8.124, 20.015], [9.952, 2.648, 11.72], [8.754, 3.718, 14.025], [5.685, 9.636, 18.786], [4.7, 6.163, 18.448], [0.319, 3.327, 19.512], [9.339, 4.335, 19.177], [5.42, 4.604, 15.605], [0.699, 0.798, 15.731], [4.185, 3.322, 18.847], [0.275, 6.457, 17.306], [1.122, 6.127, 15.878], [4.217, 8.439, 14.881], [7.69, -0.114, 18.768], [2.285, 1.507, 18.495], [10.151, 2.869, 13.469], [2.262, 4.084, 17.398], [6.085, 4.234, 13.973], [6.056, 2.747, 20.428]]}, "run_times": ["melt and quench of 2 cells with the learned potential PET-MAD, 64 runs (171 atoms): 2,425 to 5,981 s each on 4 vCPUs (AMD EPYC, Intel Xeon).", "r²SCAN relaxation, 128 runs (171 atoms): 120 to 1,253 s each on 16 vCPUs (AMD EPYC, Intel Xeon).", "HSE06 single point, 4 runs (171 atoms): 640 to 1,909 s each on 16 vCPUs (AMD EPYC, Intel Xeon)."]}